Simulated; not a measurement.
{"series": "on amorphous Ta₂O₅ with 4.7 OH per nm²: a precursor of Al binds at O–H and loses Me as CH₄", "what_changes": "the rest of the precursor", "about": "These values are gathered from the members' own records, and the series may have further members that aren't given here. A pair of members is compared in the methods that have both. The methods disagree on it if two put it in opposite orders, each by more than any stated margin, and it's otherwise too close to tell if one is within that margin. Signs are counted likewise. A percentage is null where the mean size is within the margin. Agreement between methods doesn't show that they're right.", "quantities": [{"quantity": "the barrier from the lowest earlier minimum on the surface to the saddle, in eV", "methods_and_checks": ["Plane-wave PAW DFT on slabs in the DFT code, with no zero-point terms. A learned potential proposed the structures, r²SCAN+rVV10 converged them, and any other method is a single point on those. This sort of step missed our check against measurements. Against 4 measured apparent activation energies, of silanes with silica's OH and of water with Al–CH₃, with zero-point terms added, r²SCAN+rVV10 was off by 0.27 eV on average (31% of their mean size), and too low in 2. On the same structures the error was 0.26 eV (30%) in HSE06-D3(BJ), 0.28 eV (33%) in rev-vdW-DF2, 0.48 eV (56%) in RPBE. Of 5 differences over 0.3 eV between those cases, r²SCAN+rVV10 had the right sign in 3, and was off by 0.45 eV (55%) on average. One reference was measured in supercritical CO₂, and one is our slope through two measured rates. No barrier of a metal precursor, or on a nitride, was checked. As a rough test of energies, one molecule's ligand exchanges in r²SCAN+rVV10 released this share of a whole cycle's measured heat, which includes the film's condensation: 72% for Al₂O₃. RPBE has no dispersion term, so can put a state that dispersion binds, as it does a large adsorbed molecule, far too high. The methods' agreement is therefore also counted without it."], "members": [{"member": "AlMe₂(OiPr) monomer", "note": "It lies at whichever site of one amorphous patch its own search chose, so a difference from another member can be that of their sites.", "r²SCAN+rVV10": 0.66, "HSE06-D3(BJ)": 0.69, "rev-vdW-DF2": 0.57, "RPBE": 0.45, "ωB97M-V": 0.93}, {"member": "AlMe₂Cl monomer", "note": "Its own record lists a doubt. It lies at whichever site of one amorphous patch its own search chose, so a difference from another member can be that of their sites.", "r²SCAN+rVV10": 0.64, "HSE06-D3(BJ)": 0.74, "rev-vdW-DF2": 0.62, "RPBE": 0.71, "ωB97M-V": 0.83}, {"member": "AlMe₃ monomer", "note": "It lies at whichever site of one amorphous patch its own search chose, so a difference from another member can be that of their sites.", "r²SCAN+rVV10": 0.24, "HSE06-D3(BJ)": 0.42, "rev-vdW-DF2": 0.17, "RPBE": 0.09, "ωB97M-V": 0.43}], "agreement": {"margin": 0.03, "all methods but RPBE": {"on_each_member's_sign": {"agree": 3, "disagree": 0}, "on_each_pair's_order": {"agree": 2, "disagree": 1}}, "all methods": {"on_each_member's_sign": {"agree": 3, "disagree": 0}, "on_each_pair's_order": {"agree": 2, "disagree": 1}}, "HSE06-D3(BJ) against r²SCAN+rVV10": {"on_each_member's_sign": {"agree": 3, "disagree": 0}, "on_each_pair's_order": {"agree": 2, "disagree": 0, "too_close_to_tell": 1}, "mean_difference": 0.103, "mean_absolute_difference_as_percent_of_the_mean_size": 20.1, "mean_absolute_difference_in_changes_between_members_as_percent_of_their_mean_size": 35.7}, "rev-vdW-DF2 against r²SCAN+rVV10": {"on_each_member's_sign": {"agree": 3, "disagree": 0}, "on_each_pair's_order": {"agree": 2, "disagree": 0, "too_close_to_tell": 1}, "mean_difference": -0.06, "mean_absolute_difference_as_percent_of_the_mean_size": 11.7, "mean_absolute_difference_in_changes_between_members_as_percent_of_their_mean_size": 16.7}, "ωB97M-V against r²SCAN+rVV10": {"on_each_member's_sign": {"agree": 3, "disagree": 0}, "on_each_pair's_order": {"agree": 2, "disagree": 0, "too_close_to_tell": 1}, "mean_difference": 0.217, "mean_absolute_difference_as_percent_of_the_mean_size": 42.2, "mean_absolute_difference_in_changes_between_members_as_percent_of_their_mean_size": 19.0}, "RPBE against r²SCAN+rVV10": {"on_each_member's_sign": {"agree": 3, "disagree": 0}, "on_each_pair's_order": {"agree": 2, "disagree": 0, "too_close_to_tell": 1}, "mean_difference": -0.0967, "mean_absolute_difference_as_percent_of_the_mean_size": 27.9, "mean_absolute_difference_in_changes_between_members_as_percent_of_their_mean_size": 66.7}}}, {"quantity": "the largest rise on the whole way from the reactants to the products, any desorption included, in eV", "methods_and_checks": ["Plane-wave PAW DFT on slabs in the DFT code, with no zero-point terms. A learned potential proposed the structures, r²SCAN+rVV10 converged them, and any other method is a single point on those. This sort of step missed our check against measurements. Against 4 measured apparent activation energies, of silanes with silica's OH and of water with Al–CH₃, with zero-point terms added, r²SCAN+rVV10 was off by 0.27 eV on average (31% of their mean size), and too low in 2. On the same structures the error was 0.26 eV (30%) in HSE06-D3(BJ), 0.28 eV (33%) in rev-vdW-DF2, 0.48 eV (56%) in RPBE. Of 5 differences over 0.3 eV between those cases, r²SCAN+rVV10 had the right sign in 3, and was off by 0.45 eV (55%) on average. One reference was measured in supercritical CO₂, and one is our slope through two measured rates. No barrier of a metal precursor, or on a nitride, was checked. As a rough test of energies, one molecule's ligand exchanges in r²SCAN+rVV10 released this share of a whole cycle's measured heat, which includes the film's condensation: 72% for Al₂O₃. RPBE has no dispersion term, so can put a state that dispersion binds, as it does a large adsorbed molecule, far too high. The methods' agreement is therefore also counted without it."], "members": [{"member": "AlMe₂(OiPr) monomer", "note": "It lies at whichever site of one amorphous patch its own search chose, so a difference from another member can be that of their sites.", "r²SCAN+rVV10": 0.66, "HSE06-D3(BJ)": 0.69, "rev-vdW-DF2": 0.57, "RPBE": 0.45, "ωB97M-V": 0.93}, {"member": "AlMe₂Cl monomer", "note": "Its own record lists a doubt. It lies at whichever site of one amorphous patch its own search chose, so a difference from another member can be that of their sites.", "r²SCAN+rVV10": 0.64, "HSE06-D3(BJ)": 0.74, "rev-vdW-DF2": 0.62, "RPBE": 0.71, "ωB97M-V": 0.83}, {"member": "AlMe₃ monomer", "note": "It lies at whichever site of one amorphous patch its own search chose, so a difference from another member can be that of their sites.", "r²SCAN+rVV10": 0.24, "HSE06-D3(BJ)": 0.42, "rev-vdW-DF2": 0.17, "RPBE": 0.09, "ωB97M-V": 0.43}], "agreement": {"margin": 0.03, "all methods but RPBE": {"on_each_member's_sign": {"agree": 3, "disagree": 0}, "on_each_pair's_order": {"agree": 2, "disagree": 1}}, "all methods": {"on_each_member's_sign": {"agree": 3, "disagree": 0}, "on_each_pair's_order": {"agree": 2, "disagree": 1}}, "HSE06-D3(BJ) against r²SCAN+rVV10": {"on_each_member's_sign": {"agree": 3, "disagree": 0}, "on_each_pair's_order": {"agree": 2, "disagree": 0, "too_close_to_tell": 1}, "mean_difference": 0.103, "mean_absolute_difference_as_percent_of_the_mean_size": 20.1, "mean_absolute_difference_in_changes_between_members_as_percent_of_their_mean_size": 35.7}, "rev-vdW-DF2 against r²SCAN+rVV10": {"on_each_member's_sign": {"agree": 3, "disagree": 0}, "on_each_pair's_order": {"agree": 2, "disagree": 0, "too_close_to_tell": 1}, "mean_difference": -0.06, "mean_absolute_difference_as_percent_of_the_mean_size": 11.7, "mean_absolute_difference_in_changes_between_members_as_percent_of_their_mean_size": 16.7}, "ωB97M-V against r²SCAN+rVV10": {"on_each_member's_sign": {"agree": 3, "disagree": 0}, "on_each_pair's_order": {"agree": 2, "disagree": 0, "too_close_to_tell": 1}, "mean_difference": 0.217, "mean_absolute_difference_as_percent_of_the_mean_size": 42.2, "mean_absolute_difference_in_changes_between_members_as_percent_of_their_mean_size": 19.0}, "RPBE against r²SCAN+rVV10": {"on_each_member's_sign": {"agree": 3, "disagree": 0}, "on_each_pair's_order": {"agree": 2, "disagree": 0, "too_close_to_tell": 1}, "mean_difference": -0.0967, "mean_absolute_difference_as_percent_of_the_mean_size": 27.9, "mean_absolute_difference_in_changes_between_members_as_percent_of_their_mean_size": 66.7}}}, {"quantity": "the saddle's energy from the gas, in eV", "methods_and_checks": ["Plane-wave PAW DFT on slabs in the DFT code, with no zero-point terms. A learned potential proposed the structures, r²SCAN+rVV10 converged them, and any other method is a single point on those. This sort of step missed our check against measurements. Against 4 measured apparent activation energies, of silanes with silica's OH and of water with Al–CH₃, with zero-point terms added, r²SCAN+rVV10 was off by 0.27 eV on average (31% of their mean size), and too low in 2. On the same structures the error was 0.26 eV (30%) in HSE06-D3(BJ), 0.28 eV (33%) in rev-vdW-DF2, 0.48 eV (56%) in RPBE. Of 5 differences over 0.3 eV between those cases, r²SCAN+rVV10 had the right sign in 3, and was off by 0.45 eV (55%) on average. One reference was measured in supercritical CO₂, and one is our slope through two measured rates. No barrier of a metal precursor, or on a nitride, was checked. As a rough test of energies, one molecule's ligand exchanges in r²SCAN+rVV10 released this share of a whole cycle's measured heat, which includes the film's condensation: 72% for Al₂O₃. RPBE has no dispersion term, so can put a state that dispersion binds, as it does a large adsorbed molecule, far too high. The methods' agreement is therefore also counted without it."], "members": [{"member": "AlMe₂(OiPr) monomer", "note": "It lies at whichever site of one amorphous patch its own search chose, so a difference from another member can be that of their sites.", "r²SCAN+rVV10": -1.91, "HSE06-D3(BJ)": -1.88, "rev-vdW-DF2": -1.68, "RPBE": -0.55, "ωB97M-V": -1.68}, {"member": "AlMe₂Cl monomer", "note": "Its own record lists a doubt. It lies at whichever site of one amorphous patch its own search chose, so a difference from another member can be that of their sites.", "r²SCAN+rVV10": -1.64, "HSE06-D3(BJ)": -1.62, "rev-vdW-DF2": -1.44, "RPBE": -0.52, "ωB97M-V": -1.43}, {"member": "AlMe₃ monomer", "note": "It lies at whichever site of one amorphous patch its own search chose, so a difference from another member can be that of their sites.", "r²SCAN+rVV10": -1.5, "HSE06-D3(BJ)": -1.47, "rev-vdW-DF2": -1.3, "RPBE": -0.4, "ωB97M-V": -1.3}], "agreement": {"margin": 0.03, "all methods but RPBE": {"on_each_member's_sign": {"agree": 3, "disagree": 0}, "on_each_pair's_order": {"agree": 3, "disagree": 0}}, "all methods": {"on_each_member's_sign": {"agree": 3, "disagree": 0}, "on_each_pair's_order": {"agree": 2, "disagree": 0, "too_close_to_tell": 1}}, "HSE06-D3(BJ) against r²SCAN+rVV10": {"on_each_member's_sign": {"agree": 3, "disagree": 0}, "on_each_pair's_order": {"agree": 3, "disagree": 0}, "mean_difference": 0.0267, "mean_absolute_difference_as_percent_of_the_mean_size": 1.6, "mean_absolute_difference_in_changes_between_members_as_percent_of_their_mean_size": 2.4}, "rev-vdW-DF2 against r²SCAN+rVV10": {"on_each_member's_sign": {"agree": 3, "disagree": 0}, "on_each_pair's_order": {"agree": 3, "disagree": 0}, "mean_difference": 0.21, "mean_absolute_difference_as_percent_of_the_mean_size": 12.5, "mean_absolute_difference_in_changes_between_members_as_percent_of_their_mean_size": 7.3}, "ωB97M-V against r²SCAN+rVV10": {"on_each_member's_sign": {"agree": 3, "disagree": 0}, "on_each_pair's_order": {"agree": 3, "disagree": 0}, "mean_difference": 0.213, "mean_absolute_difference_as_percent_of_the_mean_size": 12.7, "mean_absolute_difference_in_changes_between_members_as_percent_of_their_mean_size": 7.3}, "RPBE against r²SCAN+rVV10": {"on_each_member's_sign": {"agree": 3, "disagree": 0}, "on_each_pair's_order": {"agree": 2, "disagree": 0, "too_close_to_tell": 1}, "mean_difference": 1.19, "mean_absolute_difference_as_percent_of_the_mean_size": 70.9, "mean_absolute_difference_in_changes_between_members_as_percent_of_their_mean_size": 63.4}}}, {"quantity": "the adsorption energy, in eV", "methods_and_checks": ["Plane-wave PAW DFT on slabs in the DFT code, with no zero-point terms. A learned potential proposed the structures, r²SCAN+rVV10 converged them, and any other method is a single point on those. This sort of step missed our check against measurements. Against 4 measured apparent activation energies, of silanes with silica's OH and of water with Al–CH₃, with zero-point terms added, r²SCAN+rVV10 was off by 0.27 eV on average (31% of their mean size), and too low in 2. On the same structures the error was 0.26 eV (30%) in HSE06-D3(BJ), 0.28 eV (33%) in rev-vdW-DF2, 0.48 eV (56%) in RPBE. Of 5 differences over 0.3 eV between those cases, r²SCAN+rVV10 had the right sign in 3, and was off by 0.45 eV (55%) on average. One reference was measured in supercritical CO₂, and one is our slope through two measured rates. No barrier of a metal precursor, or on a nitride, was checked. As a rough test of energies, one molecule's ligand exchanges in r²SCAN+rVV10 released this share of a whole cycle's measured heat, which includes the film's condensation: 72% for Al₂O₃. RPBE has no dispersion term, so can put a state that dispersion binds, as it does a large adsorbed molecule, far too high. The methods' agreement is therefore also counted without it."], "members": [{"member": "AlMe₂(OiPr) monomer", "note": "It lies at whichever site of one amorphous patch its own search chose, so a difference from another member can be that of their sites.", "r²SCAN+rVV10": -2.57, "HSE06-D3(BJ)": -2.57, "rev-vdW-DF2": -2.26, "RPBE": -1.0, "ωB97M-V": -2.61}, {"member": "AlMe₂Cl monomer", "note": "Its own record lists a doubt. In its adsorbed state a bond of the surface's own has already changed. It lies at whichever site of one amorphous patch its own search chose, so a difference from another member can be that of their sites.", "r²SCAN+rVV10": -2.28, "HSE06-D3(BJ)": -2.37, "rev-vdW-DF2": -2.06, "RPBE": -1.23, "ωB97M-V": -2.26}, {"member": "AlMe₃ monomer", "note": "It lies at whichever site of one amorphous patch its own search chose, so a difference from another member can be that of their sites.", "r²SCAN+rVV10": -1.75, "HSE06-D3(BJ)": -1.89, "rev-vdW-DF2": -1.47, "RPBE": -0.49, "ωB97M-V": -1.74}], "agreement": {"margin": 0.03, "all methods but RPBE": {"on_each_member's_sign": {"agree": 3, "disagree": 0}, "on_each_pair's_order": {"agree": 3, "disagree": 0}}, "all methods": {"on_each_member's_sign": {"agree": 3, "disagree": 0}, "on_each_pair's_order": {"agree": 2, "disagree": 1}}, "HSE06-D3(BJ) against r²SCAN+rVV10": {"on_each_member's_sign": {"agree": 3, "disagree": 0}, "on_each_pair's_order": {"agree": 3, "disagree": 0}, "mean_difference": -0.0767, "mean_absolute_difference_as_percent_of_the_mean_size": 3.5, "mean_absolute_difference_in_changes_between_members_as_percent_of_their_mean_size": 17.1}, "rev-vdW-DF2 against r²SCAN+rVV10": {"on_each_member's_sign": {"agree": 3, "disagree": 0}, "on_each_pair's_order": {"agree": 3, "disagree": 0}, "mean_difference": 0.27, "mean_absolute_difference_as_percent_of_the_mean_size": 12.3, "mean_absolute_difference_in_changes_between_members_as_percent_of_their_mean_size": 11.0}, "ωB97M-V against r²SCAN+rVV10": {"on_each_member's_sign": {"agree": 3, "disagree": 0}, "on_each_pair's_order": {"agree": 3, "disagree": 0}, "mean_difference": -0.00333, "mean_absolute_difference_as_percent_of_the_mean_size": 1.1, "mean_absolute_difference_in_changes_between_members_as_percent_of_their_mean_size": 7.3}, "RPBE against r²SCAN+rVV10": {"on_each_member's_sign": {"agree": 3, "disagree": 0}, "on_each_pair's_order": {"agree": 2, "disagree": 1}, "mean_difference": 1.29, "mean_absolute_difference_as_percent_of_the_mean_size": 58.8, "mean_absolute_difference_in_changes_between_members_as_percent_of_their_mean_size": 63.4}}}, {"quantity": "the reaction energy, in eV", "methods_and_checks": ["Plane-wave PAW DFT on slabs in the DFT code, with no zero-point terms. A learned potential proposed the structures, r²SCAN+rVV10 converged them, and any other method is a single point on those. This sort of step missed our check against measurements. Against 4 measured apparent activation energies, of silanes with silica's OH and of water with Al–CH₃, with zero-point terms added, r²SCAN+rVV10 was off by 0.27 eV on average (31% of their mean size), and too low in 2. On the same structures the error was 0.26 eV (30%) in HSE06-D3(BJ), 0.28 eV (33%) in rev-vdW-DF2, 0.48 eV (56%) in RPBE. Of 5 differences over 0.3 eV between those cases, r²SCAN+rVV10 had the right sign in 3, and was off by 0.45 eV (55%) on average. One reference was measured in supercritical CO₂, and one is our slope through two measured rates. No barrier of a metal precursor, or on a nitride, was checked. As a rough test of energies, one molecule's ligand exchanges in r²SCAN+rVV10 released this share of a whole cycle's measured heat, which includes the film's condensation: 72% for Al₂O₃. RPBE has no dispersion term, so can put a state that dispersion binds, as it does a large adsorbed molecule, far too high. The methods' agreement is therefore also counted without it."], "members": [{"member": "AlMe₂(OiPr) monomer", "note": "It lies at whichever site of one amorphous patch its own search chose, so a difference from another member can be that of their sites.", "r²SCAN+rVV10": -3.46, "HSE06-D3(BJ)": -3.47, "rev-vdW-DF2": -3.22, "RPBE": -2.46, "ωB97M-V": -3.39}, {"member": "AlMe₂Cl monomer", "note": "Its own record lists a doubt. It lies at whichever site of one amorphous patch its own search chose, so a difference from another member can be that of their sites.", "r²SCAN+rVV10": -3.46, "HSE06-D3(BJ)": -3.46, "rev-vdW-DF2": -3.21, "RPBE": -2.64, "ωB97M-V": -3.4}, {"member": "AlMe₃ monomer", "note": "It lies at whichever site of one amorphous patch its own search chose, so a difference from another member can be that of their sites.", "r²SCAN+rVV10": -3.28, "HSE06-D3(BJ)": -3.31, "rev-vdW-DF2": -3.07, "RPBE": -2.56, "ωB97M-V": -3.28}], "agreement": {"margin": 0.03, "all methods but RPBE": {"on_each_member's_sign": {"agree": 3, "disagree": 0}, "on_each_pair's_order": {"agree": 2, "disagree": 0, "too_close_to_tell": 1}}, "all methods": {"on_each_member's_sign": {"agree": 3, "disagree": 0}, "on_each_pair's_order": {"agree": 1, "disagree": 1, "too_close_to_tell": 1}}, "HSE06-D3(BJ) against r²SCAN+rVV10": {"on_each_member's_sign": {"agree": 3, "disagree": 0}, "on_each_pair's_order": {"agree": 2, "disagree": 0, "too_close_to_tell": 1}, "mean_difference": -0.0133, "mean_absolute_difference_as_percent_of_the_mean_size": 0.4, "mean_absolute_difference_in_changes_between_members_as_percent_of_their_mean_size": 16.7}, "rev-vdW-DF2 against r²SCAN+rVV10": {"on_each_member's_sign": {"agree": 3, "disagree": 0}, "on_each_pair's_order": {"agree": 2, "disagree": 0, "too_close_to_tell": 1}, "mean_difference": 0.233, "mean_absolute_difference_as_percent_of_the_mean_size": 6.9, "mean_absolute_difference_in_changes_between_members_as_percent_of_their_mean_size": 22.2}, "ωB97M-V against r²SCAN+rVV10": {"on_each_member's_sign": {"agree": 3, "disagree": 0}, "on_each_pair's_order": {"agree": 2, "disagree": 0, "too_close_to_tell": 1}, "mean_difference": 0.0433, "mean_absolute_difference_as_percent_of_the_mean_size": 1.3, "mean_absolute_difference_in_changes_between_members_as_percent_of_their_mean_size": 38.9}, "RPBE against r²SCAN+rVV10": {"on_each_member's_sign": {"agree": 3, "disagree": 0}, "on_each_pair's_order": {"agree": 1, "disagree": 1, "too_close_to_tell": 1}, "mean_difference": 0.847, "mean_absolute_difference_as_percent_of_the_mean_size": 24.9, "mean_absolute_difference_in_changes_between_members_as_percent_of_their_mean_size": 155.6}}}]}